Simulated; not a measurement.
{"formula": "K2NaO(NO2)", "space_group": "I4cm", "property": "electric field gradients and quadrupole couplings", "method": {"name": "r²SCAN", "program": "dft", "known_error": "In our tests on 74 crystals, 83 quadrupole couplings of various elements lay typically 10% from the measured ones, and within 25% four times in five, though small ones can be far off."}, "notes": ["The gradients are for atoms at rest. Vzz is the tensor's principal value of largest size. A coupling is the size of eQVzz/h, for the isotope's tabulated quadrupole moment Q (Stone, IAEA, INDC(NDS)-0833, 2021). A site's number counts its element's sites in the structure's order."], "structure": {"cell": {"a": 7.344, "c": 9.006}, "sites": [["K", "8c", 0.1991, 0.6991, 0], ["Na", "4a", 0, 0, 0.2388], ["N", "4b", 0.5, 0, 0.2792], ["O", "4a", 0, 0, 0.4875], ["O", "8c", 0.1027, 0.6027, 0.704]], "relaxed_in": "r²SCAN", "starting_structure": "a calculated one, made by putting other elements into a structure from the Materials Project or the Crystallography Open Database and relaxing it with the learned potential PET-OMat"}, "values": {"sites": {"K": {"Vzz_1e21_V_per_m2": -6.13, "asymmetry": 0.3, "isotope": "39K", "quadrupole_coupling_size_MHz": 8.94, "highest_NQR_line_MHz": 4.54}, "Na": {"Vzz_1e21_V_per_m2": -5.16, "asymmetry": 0.0, "Vzz_axis": "along c (towards a neighbouring O)", "isotope": "23Na", "quadrupole_coupling_size_MHz": 13.0, "highest_NQR_line_MHz": 6.49}, "N": {"Vzz_1e21_V_per_m2": -11.3, "asymmetry": 0.22, "isotope": "14N", "quadrupole_coupling_size_MHz": 5.59, "highest_NQR_line_MHz": 4.5}, "O1": {"Vzz_1e21_V_per_m2": 2.02, "asymmetry": 0.0, "isotope": "17O", "quadrupole_coupling_size_MHz": 1.25, "highest_NQR_line_MHz": 0.376}, "O2": {"Vzz_1e21_V_per_m2": -19.9, "asymmetry": 0.53, "isotope": "17O", "quadrupole_coupling_size_MHz": 12.3, "highest_NQR_line_MHz": 3.52}}}, "ground_state": {"method": "r²SCAN", "program": "dft", "energy_above_hull_meV_per_atom": 55, "magnetic_order": "none"}, "notes_on_the_results": {"notes": ["The remaining notes are on the crystal's structure and ground state.", "At its size, the gap in r²SCAN is typically 20 to 40% too narrow, by our tests, and can be under half the real one."]}, "run_times": {"this_property": ["r²SCAN single point with electric field gradients (14 atoms, 192 k-points): 12 s on 4 vCPUs (AMD EPYC)."]}}